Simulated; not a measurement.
{"formula": "TlGaTe2", "space_group": "I4/mcm", "property": "relaxed structure and ground state", "method": {"name": "B3LYP", "program": "dft", "in_general": "The crystal is relaxed with density functional theory in a plane-wave PAW code, using B3LYP, a hybrid functional that was fitted to molecules, with a fifth of exact exchange, with spin. DFT starts from a learned potential's guess (PET-MAD or PET-OMat) where that lies near the starting structure, and from the starting structure too where the guess goes far. A few collinear magnetic orders are tried wherever a moment survives, and the relaxation keeps the starting symmetry unless such an order lowers it. All this is at 0 K, for perfectly ordered crystals, without zero-point energy, spin–orbit coupling, a Hubbard U or long-range dispersion forces. Here r²SCAN relaxes each crystal first and searches its magnetic orders. B3LYP then relaxes it again on a coarser k-mesh, and its energy is corrected to the usual mesh by the change that r²SCAN shows between the two. In HSE06, where we tested it, that leaves an error of about 2 meV per atom in an insulator, and up to 20 in a metal. Where both functionals give a crystal no moments and a gap of over 0.15 eV, and r²SCAN shows that the coarser mesh displaces its structure, that is corrected in the same way.", "caveats": ["Spin–orbit coupling, which is left out, may narrow this gap. In our tests on 202 insulators with thallium, pooled over methods from PBE and r²SCAN to hybrids and G₀W₀, it took 0.15 eV off the gap in the median, and up to 1.0."]}, "structure": {"cell": {"a": 8.943, "c": 7.062}, "sites": [["Tl", "4a", 0, 0, 0.25], ["Ga", "4b", 0, 0.5, 0.25], ["Te", "8h", 0.1599, 0.6599, 0]], "relaxed_in": "B3LYP", "starting_structure": "a measured one from the Crystallography Open Database", "before_relaxation": {"space_group": "I4/mcm", "cell": {"a": 8.429, "c": 6.865}, "sites": [["Tl", "4a", 0, 0, 0.25], ["Ga", "4b", 0, 0.5, 0.25], ["Te", "8h", 0.17, 0.67, 0]]}}, "values": {"volume_Å3_per_atom": 35.3, "density_g_per_cm3": 6.22, "formation_energy_eV_per_atom": -0.481, "band_gap_eV": 1.63, "least_direct_gap_eV": 1.67, "magnetic_order": "none"}, "measured": ["Measured at an unlisted temperature: a = 8.429 Å and c = 6.865 Å (Müller et al., Zeitschrift für anorganische und allgemeine Chemie 398, 207, 1973; COD 1527851). The relaxed volume is 15.8% larger. In the measured cell, the relaxed fractional coordinates put every atom within 0.12 Å of its measured place."], "notes_on_the_results": {"notes": ["Relaxed TlGaTe₂: space group I4/mcm, 8 atoms in the primitive cell, 35.30 Å³ per atom, 6.22 g/cm³", "Neighbours: Tl has 2 Tl at 3.53 Å (180° apart). Ga has 4 Te at 2.68 Å [GaTe₄ tetrahedron, angles 98 to 116°]. Te has 2 Ga at 2.68 Å (82° apart). The shortest Ga–Ga distance is 3.53 Å.", "The strongest bonds, judged by their lengths, form chains, and the shortest contact between those is Tl–Te at 3.80 Å.", "Formation energy: −0.481 eV per atom, from hcp Tl (space group P6_3/mmc), α-Ga (space group Cmce) and trigonal Te (space group P3_121).", "Magnetism: no moments.", "r²SCAN had relaxed the crystal to 31.76 Å³ per atom.", "Band gap (B3LYP): 1.63 eV, indirect, from a point near k = (0.33, 0.33, 0) to the zone-boundary point k = (1, 0, 0). The least direct gap is 1.67 eV, at the zone-boundary point k = (1, 0, 0). Spin–orbit coupling, which is left out, may narrow this gap. In our tests on 202 insulators with thallium, pooled over methods from PBE and r²SCAN to hybrids and G₀W₀, it took 0.15 eV off the gap in the median, and up to 1.0. On this structure r²SCAN's gap is 1.03 eV, and its least direct gap is 1.07 eV. Here k is in the reciprocal axes of the conventional cell."]}, "run_times": {"this_calculation": ["r²SCAN single point, 3 runs (8 atoms): from 4 s (45 k-points) to 8 s (32 k-points, spin-polarised) on 4 vCPUs, summing to 19 s.", "r²SCAN relaxation, 2 runs (8 atoms): 14 s (96 k-points, 5 steps) and 43 s (192 k-points, 4 steps) on 4 vCPUs.", "B3LYP relaxation (8 atoms, 45 k-points, 5 steps): 37 s on 16 vCPUs (AMD EPYC).", "r²SCAN single point with band energies, 2 runs (8 atoms, 32 k-points): 6 s (bands at 25 k-points) and 7 s (bands at 37 k-points) on 4 vCPUs (AMD EPYC).", "B3LYP single point with band energies (8 atoms, 4×4×4 k-mesh, bands at 3 k-points): 27 s on 16 vCPUs (AMD EPYC).", "Together these used 23 vCPU-minutes."]}}